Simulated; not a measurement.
{"property": "segregation of a dopant, solute or vacancy to a planar fault", "host": "Au", "host_structure": "fcc", "fault": "intrinsic stacking fault on (1 1 1)", "guest": "Cr on a site of Au", "series": ["Guests on sites of Au at the intrinsic stacking fault on (1 1 1) in fcc Au"], "definition": "A segregation energy is that of the cell with the guest at a site, less that with it at the reference, 13.1 Å from the fault's middle. A negative one means that the fault binds the guest.", "method": "r²SCAN, with plane waves and PAW, in a fixed periodic cell of 132 sites, in which the faults lie 26 Å apart and the guest 10.1 Å from its images. The learned potential PET-MAD, which knows no charge, relaxed 15 starts, with the guest or its neighbours pushed off each site. r²SCAN relaxed every atom, from each ideal site, keeping each start's symmetry. The plane waves faded out smoothly about a cutoff of 480 eV, with Gaussian smearing of 0.2 eV, and energies are taken to zero width. It was relaxed on 4×4×1 k-points, and its energy is on 6×6×2. The DFT code's search for lower electronic states ran on each final structure, on the coarser mesh, and included magnetic ones. PBEsol and RPBE repeated the main sites as single points on r²SCAN's structures, at 390 and 390 eV. The structures were scaled by 0.990 for PBEsol and 1.018 for RPBE, which brings the pure host to that functional's own volume. There is no spin–orbit coupling, and no vibration or temperature. Neighbours are listed out to 3.56 Å, or to 1.22 times the nearest one's distance if that is more.", "known_errors": "No segregation energy has been checked directly. The changes that they imply in an intrinsic fault's energy missed their check against four measured alloys of Cu and Ag, with 5 to 10% of solute: all fell, as measured, but the median error was 75% (8 mJ/m²), and the three of Cu fell too far. Wider or longer cells, or denser k-meshes, moved the energies of ten substitutional solutes in nonmagnetic elemental metals by 0.005 eV (5%) on average, and at most by 0.02. Larger cells weren't tried in compounds. A search with three times the starts and no symmetry changed one of 13 cases drawn at random, none of them an interstitial, by over 0.01 eV. That was Ni in TiN, by 0.06, which can leave its site in several directions. A metal's expansion is an estimate, corrected by the finer mesh's stress and a guessed stiffness, and can differ by 0.05 Å from its relaxed structure's.", "segregation_energy_on_the_site_nearest_the_fault's_middle_eV": {"r2SCAN": 0.038, "PBEsol": 0.046, "RPBE": 0.032}, "agreement": "The methods agree on the sign. They span 0.014, or 36% of their mean size.", "lowest_site_near_the_fault": {"height_ang": -5.98, "segregation_energy_eV": {"r2SCAN": 0.002, "PBEsol": 0.002, "RPBE": 0.001}}, "sites": [{"height_ang": -1.2, "segregation_energy_eV": {"r2SCAN": 0.038, "PBEsol": 0.046, "RPBE": 0.032}, "r2SCAN": {"without_the_guest": {"stacking": "hexagonal", "neighbours_ang": "6 Au at 2.916, 3 Au at 2.925, 3 Au at 2.935", "bader_charge_e": 0.0}, "neighbours_ang": "6 Au at 2.885, 3 Au at 2.897, 3 Au at 2.903", "move_off_the_site_ang": 0.0, "bader_charge_e": 1.02, "moment_muB": 3.86, "segregation_on_the_coarser_mesh_eV": 0.03}}, {"height_ang": -3.59, "segregation_energy_eV": {"r2SCAN": 0.007, "PBEsol": 0.011, "RPBE": 0.006}, "r2SCAN": {"without_the_guest": {"stacking": "cubic", "neighbours_ang": "9 Au at 2.916, 3 Au at 2.925", "bader_charge_e": 0.0}, "neighbours_ang": "9 Au at 2.886, 3 Au at 2.892", "move_off_the_site_ang": 0.0, "bader_charge_e": 1.03, "moment_muB": 3.84, "segregation_on_the_coarser_mesh_eV": 0.0}}, {"height_ang": -5.98, "segregation_energy_eV": {"r2SCAN": 0.002, "PBEsol": 0.002, "RPBE": 0.001}, "r2SCAN": {"without_the_guest": {"stacking": "cubic", "neighbours_ang": "12 Au at 2.917", "bader_charge_e": 0.0}, "neighbours_ang": "12 Au at 2.885", "move_off_the_site_ang": 0.0, "bader_charge_e": 1.03, "moment_muB": 3.83, "segregation_on_the_coarser_mesh_eV": 0.0}}, {"height_ang": -10.74, "segregation_energy_eV": {"r2SCAN": 0.001}, "r2SCAN": {"without_the_guest": {"stacking": "cubic", "neighbours_ang": "12 Au at 2.916", "bader_charge_e": 0.0}, "neighbours_ang": "12 Au at 2.885", "move_off_the_site_ang": 0.0, "bader_charge_e": 1.03, "moment_muB": 3.83, "segregation_on_the_coarser_mesh_eV": 0.001}}, {"height_ang": -13.12, "role": "the reference", "stands_at_eV": 0.0, "r2SCAN": {"without_the_guest": {"stacking": "cubic", "neighbours_ang": "12 Au at 2.916", "bader_charge_e": 0.0}, "neighbours_ang": "12 Au at 2.885", "move_off_the_site_ang": 0.0, "bader_charge_e": 1.03, "moment_muB": 3.83}}], "change_in_the_fault's_energy_for_each_percent_of_those_sites_mJ_per_m2": {"about": "It's an estimate for dilute guests spread at random, with no segregation. One part sums the energies on the 6 atomic planes of Au nearest the fault, and is uncertain by about 0.7, from the reference alone. The other is from the fault's own stress, as each per cent changes the lattice by −0.035%, taken as alike along all axes.", "r2SCAN": 1.5, "its_parts": {"from_the_sites": 2.0, "from_the_lattice": -0.6}}, "relaxation_volume_at_the_reference_from_the_cell's_pressure_r2SCAN_ang3": -1.8, "clean_fault_r2SCAN": {"energy_mJ_per_m2": 30.8, "expansion_along_the_normal_ang": 0.04, "volume_for_each_site_ang3": 17.57}, "perfect_crystal_r2SCAN": {"space_group": "Fm-3m (225)", "unstrained_cell_to_which_the_indices_refer": {"a_ang": 4.124, "b_ang": 4.124, "c_ang": 4.124, "alpha": 90.0, "beta": 90.0, "gamma": 90.0}, "bulk_modulus_at_fixed_shape_and_sites_GPa": 154}, "structures_r2SCAN": {"about": "The atoms are those nearest the guest, in Å from it, with z along the fault's normal.", "cell_ang": [[8.749, -5.051, 0.0], [0.0, 10.103, 0.0], [0.0, 0.0, 26.241]], "at_a_height_of_-1.2_ang": ["Cr 0.000 0.000 0.000", "Au 1.441 2.500 -0.003", "Au 2.885 -0.002 -0.003", "Au -1.445 -2.497 -0.003", "Au 1.445 -2.497 -0.003", "Au -2.885 -0.002 -0.003", "Au -1.441 2.500 -0.003", "Au 1.444 0.834 -2.369", "Au 0.000 -1.667 -2.369", "Au -1.444 0.834 -2.369", "Au 1.445 0.834 2.376", "Au 0.000 -1.668 2.376", "Au -1.445 0.834 2.376", "Au -2.919 -1.685 -2.394", "Au 2.919 -1.685 -2.394", "Au 0.000 3.370 -2.394", "Au -2.919 -1.686 2.403", "Au 2.919 -1.686 2.403", "Au 0.000 3.371 2.403", "Au 0.000 0.000 4.786", "Au 4.373 2.525 -0.003", "Au 0.000 -5.049 -0.003", "Au -4.373 2.525 -0.003", "Au 2.916 3.366 -2.391", "Au 4.373 0.843 -2.391", "Au -1.457 -4.208 -2.391", "Au 1.457 -4.208 -2.391", "Au -4.373 0.843 -2.391", "Au -2.916 3.366 -2.391", "Au -1.456 -0.841 -4.769"], "at_the_reference": ["Cr 0.000 0.000 0.000", "Au 1.443 2.499 0.000", "Au 2.885 0.000 0.000", "Au -1.443 -2.499 0.000", "Au 1.443 -2.499 0.000", "Au -2.885 0.000 0.000", "Au -1.443 2.499 0.000", "Au 1.444 0.833 -2.356", "Au -1.444 -0.833 2.356", "Au 1.444 -0.833 2.356", "Au 0.000 -1.667 -2.356", "Au 0.000 1.667 2.356", "Au -1.444 0.833 -2.356", "Au 2.921 1.686 2.384", "Au -2.921 -1.686 -2.383", "Au 0.000 -3.373 2.384", "Au 2.921 -1.686 -2.383", "Au -2.921 1.686 2.384", "Au 0.000 3.373 -2.383", "Au 1.456 0.841 4.756", "Au -1.456 -0.841 -4.756", "Au 0.000 -1.682 4.756", "Au 1.456 -0.841 -4.756", "Au -1.456 0.841 4.756", "Au 0.000 1.682 -4.756", "Au -4.371 -0.841 2.376", "Au 2.914 3.365 -2.376", "Au -2.914 -3.365 2.376", "Au 4.371 0.841 -2.376", "Au -1.457 -4.206 -2.376"]}, "run_times": ["r²SCAN relaxation of the perfect crystal, in the DFT code (1 atoms): 12 s on 8 vCPUs (AMD EPYC).", "r²SCAN relaxation of a fault, with single points of it and of the perfect crystal, in the DFT code (11 atoms): 203 s on 16 vCPUs (AMD EPYC).", "a search of a guest's sites and forms on the learned potential PET-MAD (132 atoms): 45 s on 16 vCPUs (Intel Xeon).", "r²SCAN runs of the wide cell without a guest, in the DFT code, 2 runs (132 atoms): 109 to 225 s each on 16 vCPUs (AMD EPYC, Intel Xeon 6975P-C).", "r²SCAN relaxation and single point of a guest at one site, in the DFT code, 5 runs (132 atoms): 877 to 1,961 s each on 16 vCPUs (Intel Xeon, Intel Xeon Platinum 8488C).", "PBEsol search for the perfect crystal's volume, in the DFT code (1 atoms): 5 s on 8 vCPUs (AMD EPYC).", "PBEsol single points on r²SCAN's structures, in the DFT code, 4 runs (132 atoms): 376 to 584 s each on 16 vCPUs (AMD EPYC, Intel Xeon).", "RPBE search for the perfect crystal's volume, in the DFT code (1 atoms): 5 s on 8 vCPUs (AMD EPYC).", "RPBE single points on r²SCAN's structures, in the DFT code, 4 runs (132 atoms): 461 to 1,507 s each on 16 vCPUs (AMD EPYC 9755, Intel Xeon, Intel Xeon 6975P-C)."]}